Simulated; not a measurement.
{"formula": "Na2HgZnF8", "space_group": "P-1", "property": "band gap", "method": {"name": "HSE06, without phonons or spin–orbit coupling, but for the values that name the coupling", "program": "dft", "known_error": "We have no test on such magnets, and in our tests on 44 magnetic insulators of 3d metals HSE06 missed the measured gap by 0.7 eV on average."}, "notes": ["Whether the gap is direct is judged in the zone of the magnetic cell, which is twice as large as the crystal's primitive cell and folds its bands.", "That is with the moments along c, and is only an estimate, since a magnet's band edges may be other states in the two methods.", "The remaining notes are on the crystal's structure and ground state.", "r²SCAN can choose the wrong magnetic order, or give one to a crystal that really has none."], "structure": {"cell": {"a": 4.903, "b": 4.956, "c": 6.901, "alpha": 85.94, "beta": 86.52, "gamma": 86.52}, "sites": [["Na", "2i", 0.5028, 0.4985, 0.264], ["Hg", "1a", 0, 0, 0], ["Zn", "1b", 0, 0, 0.5], ["F", "2i", 0.1683, 0.2034, 0.2949], ["F", "2i", 0.1689, 0.1892, 0.7449], ["F", "2i", 0.2894, 0.7463, 0.4949], ["F", "2i", 0.3148, 0.7131, 0.9985]], "relaxed_in": "r²SCAN", "starting_structure": "a calculated one from the Alexandria database"}, "values": {"band_gap_eV": 1.55, "gap_type": "direct", "least_direct_gap_eV": 1.55, "band_gap_with_spin_orbit_eV": 1.48, "sizes_of_the_largest_moments_within_atomic_spheres_μB": {"Hg": 0.36, "Zn": 0.32, "F": 0.17}}, "ground_state": {"method": "r²SCAN", "program": "dft", "energy_above_hull_meV_per_atom": 32, "band_gap_eV": 0.35, "band_gap_with_spin_orbit_eV": 0.28, "magnetic_order": "antiferromagnetic"}, "notes_on_the_results": {"notes": ["The gap with spin–orbit coupling is HSE06's, less the 0.07 eV that the coupling takes from the gap in r²SCAN on this structure.", "The coupling changes the ground state's gap by at most a third, and on average narrows its direct gaps by under a third of the least one, so the bands are taken not to be inverted by it."]}, "run_times": {"this_property": ["HSE06 single point with band energies (24 atoms, 30 k-points, bands at 10 k-points, spin-polarised): 82 s on 16 vCPUs (Intel Xeon)."]}}